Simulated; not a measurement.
{"formula": "Y3BiSe6", "space_group": "P2_1/m", "property": "point defect", "of": {"defect": "Se vacancy", "site": ["Se", "2e", 0.3841, 0.25, 0.5297]}, "method": {"name": "HSE06 supercell at one k-point, with the atoms held where r²SCAN+rVV10 left them after a search in PBEsol, and corrected for its size", "program": "VASP 6.6.1, with our DFT code for the band gap and the permittivities, and pydefect 0.10.1 for the correction", "known_error": "Seven anion vacancies' levels were 0.5 eV from measured ones on average."}, "notes": ["The remaining notes are on the crystal's structure and ground state.", "Without spin–orbit coupling, the gap in r²SCAN+rVV10 of a compound of Pb, Bi or Po can be far wider than the real one, as it is in PbTe and Bi₂Te₃.", "With spin–orbit coupling a gap in r²SCAN+rVV10 is usually too narrow, so it needn't be nearer the real one than the gap without."], "caution": "Some of these results are doubtful; see the notes after them.", "values": {"host_band_gap_eV": 2.15, "stable_charges": [2, 0], "further_charges_may_be_stable": true, "transition_levels": [{"charges": "+2/0", "above_valence_band_eV": 1.15, "below_conduction_band_eV": 1.0}]}, "structure": {"cell": {"a": 11.653, "b": 4.136, "c": 11.834, "beta": 109.4}, "sites": [["Y", "2e", 0.0693, 0.25, 0.1656], ["Y", "2e", 0.3404, 0.25, 0.9199], ["Y", "2e", 0.8298, 0.25, 0.505], ["Bi", "2e", 0.478, 0.25, 0.3141], ["Se", "2e", 0.0141, 0.25, 0.3814], ["Se", "2e", 0.1053, 0.25, 0.9371], ["Se", "2e", 0.3841, 0.25, 0.5297], ["Se", "2e", 0.5808, 0.25, 0.9068], ["Se", "2e", 0.6983, 0.25, 0.2542], ["Se", "2e", 0.764, 0.25, 0.7217]], "relaxed_in": "r²SCAN+rVV10", "starting_structure": "a calculated one from the Alexandria database"}, "ground_state": {"method": "r²SCAN+rVV10", "program": "our DFT code", "energy_above_hull_meV_per_atom": 29, "magnetic_order": "none"}, "notes_on_the_results": {"notes": ["Charges from +2 to −4 were calculated, in a supercell of 60 atoms whose images lie 11.7 Å apart. There, at one mean-value k-point, away from Γ, VASP relaxed 22 defect structures with PBEsol, and then, with r²SCAN+rVV10, the best at each charge that the defect held. A relaxation stops, often at its first step in the second functional, once it is predicted to gain under 4 meV more in the first or 8 meV in the second, and that gain is counted. One that runs out of steps may have up to 50 meV left. The size correction (after Kumagai and Oba) uses a static permittivity taken as 19 to 80 by axis. In our DFT code's perturbation theory with r²SCAN a polar vibration is too near zero in frequency to fix the permittivity, and that vibration is taken as real and very soft. Of three sites it is on the one that is lowest at a charge of +2, by 0.54 and 0.98 eV in PBEsol. Its other charges were started only there, and on another site its levels may differ. Of the six sites that Se has, only three were calculated.", "VASP then ran HSE06 on eight of the defect's structures and on the perfect cell, with the atoms held. Those are the states that were stable in r²SCAN or might become so, and the hybrid hasn't tested any other charge. The valence-band top is the perfect cell's highest level, moved by r²SCAN's step from its k-point to the true top, and the gap of 2.1 eV is HSE06's by our DFT code. These values leave out spin–orbit coupling, which narrows the ground state's gap by 0.60 eV.", "The study in r²SCAN has these doubts. A charge more negative than −2 would be unusual for this defect, and isn't counted. Whether a charge more negative than 0 is stable isn't known, since that turns on an energy that this method can't give. The hybrid ran only on its structures, so a level beside a charge of −4 isn't settled here either.", "As the Fermi level rises through the gap, the defect's charge seems to go from +2 to 0, then −4. (+2/0) lies 1.15 eV above the valence-band top and 1.00 eV below the conduction-band bottom. It takes more than one electron at once (negative U), and there the charge +1 lies 0.31 eV higher. (0/−4) isn't settled, and came out 1.40 eV above the valence-band top and 0.74 eV below the conduction-band bottom. It takes more than one electron at once (negative U), and there the charge −1 lies 0.27 eV higher, −2 lies 0.22 eV higher and −3 lies 0.07 eV higher.", "Counting from the valence-band top, the study from r²SCAN+rVV10's energies, in the same gap, has (+2/0) at 1.08 eV; (0/−4) at 1.40 eV. Not all of that study's levels are settled.", "At a charge of +2, its 3 nearest Bi (at first 2.88 to 3.09 Å away) move about 0.4 Å outwards, and its 2 nearest Y (at first 3.16 Å away) move about 0.2 Å outwards. At a charge of 0, its 3 nearest Bi (at first 2.88 to 3.09 Å away) move by up to 0.4 Å outwards and 0.3 Å inwards, and its 2 nearest Y (at first 3.16 Å away) move about 0.15 Å outwards. At a charge of −4, one Bi atom nearby moves 2.4 Å, into the empty site, and then has 2 Bi at 3.00 Å, 4 Se at 3.25 to 3.63 Å and 2 Y at 3.33 Å.", "At a charge of −4 the defect has more electrons than its kind usually holds. The extra electrons may be trapped on the host's atoms beside it, and no run shows whether they would be lower if trapped far away. Not every starting structure settled in the search for a distortion that traps an electron at a charge of +2, so a lower state at a charge of +1 may have been missed.", "At a charge of −4 it has in effect become Bi on Se's site beside a vacancy of Bi. No barrier to that change was calculated, so a plain vacancy may persist, with other levels. Only the nearest neighbours are listed, so longer bonds may be left out.", "The remaining notes are on the crystal's structure and ground state.", "The ground state's band edges weren't searched for again with spin–orbit coupling, so its gap with that may be too wide."]}, "run_times": {"this_property": ["Our DFT code, r²SCAN single point (20 atoms, 18 k-points): 16 s on 4 vCPUs (AMD EPYC).", "Our DFT code, r²SCAN single point (20 atoms, 84 k-points): 18 s on 16 vCPUs (AMD EPYC).", "Our DFT code, r²SCAN single point with band energies, 3 runs (20 atoms): from 8 s (48 k-points, bands at 4 k-points) to 22 s (18 k-points, bands at 66 k-points) on 16 vCPUs (AMD EPYC), summing to 42 s.", "Our DFT code, HSE06 single point with band energies (20 atoms, 18 k-points, bands at 4 k-points): 5.6 min on 16 vCPUs (AMD EPYC).", "Our DFT code, r²SCAN DFPT Γ-point phonons, permittivity and Born charges with their ground state (20 atoms, 36 k-points, further k-points of its own for the field's response): 2.8 min on 16 vCPUs (AMD EPYC).", "Our DFT code, r²SCAN DFPT Γ-point phonons with their ground state (20 atoms, 120 k-points): 2.3 min on 16 vCPUs (AMD EPYC).", "pydefect, finite-size charge corrections, 36 runs: 2 to 8 s each on 4 vCPUs, summing to 1.9 min.", "Its runs, timed or not, include those on the perfect crystal, and the semilocal search for the defect's structures."]}}